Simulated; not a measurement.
{"formula": "NiIr2Ge4", "space_group": "C2/m", "property": "Bader charges", "method": {"name": "r²SCAN, with Bader's analysis of the density", "program": "our DFT code", "known_error": "In our tests on over 100 crystals, our DFT code's and VASP's mean charges of an element differed by 0.01 e in the median, and by about 0.3 e at most, in perchlorates, where our DFT code's match a calculation with all the electrons."}, "notes": ["Sites are numbered by element in the order of the structure's list, and are given only where an element's atoms differ by 0.05 e or more.", "A Bader charge is not an oxidation state: in a salt it's usually smaller, and in an alloy it also counts how the atoms share the space.", "Our own script averages the atoms' charges, and gives any maximum of the density on a bond between two like atoms of a non-metal or metalloid to those atoms.", "Electrons between the atoms, as in an electride, count as an atom's unless the density has a maximum there.", "The values leave out spin–orbit coupling."], "structure": {"cell": {"a": 11.644, "b": 3.585, "c": 6.159, "beta": 115.61}, "sites": [["Ni", "2a", 0, 0, 0], ["Ir", "4i", 0.2546, 0, 0.3067], ["Ge", "4i", 0.1553, 0, 0.8462], ["Ge", "4i", 0.409, 0, 0.7209]], "relaxed_in": "r²SCAN", "starting_structure": "a calculated one from the Alexandria database"}, "values": {"mean_charges_e": {"Ni": -0.2, "Ir": -0.77, "Ge": 0.44}, "charges_of_unlike_sites_e": {"Ge1": 0.48, "Ge2": 0.4}, "mean_basin_volumes_Å3": {"Ni": 12.1, "Ir": 19.8, "Ge": 16.1}}, "ground_state": {"method": "r²SCAN", "program": "our DFT code", "energy_above_hull_meV_per_atom": 66, "magnetic_order": "none"}, "run_times": {"this_property": ["Our DFT code, r²SCAN single point with Bader charges (7 atoms, 784 k-points): 15 s on 16 vCPUs (AMD EPYC)."]}}